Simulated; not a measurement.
{"formula": "Ba3U2VS9", "space_group": "P-3m1", "property": "relaxed structure and formation energy", "method": {"name": "r²SCAN+rVV10", "program": "dft", "known_error": "On compounds of Pa to Cm in our tests, with or without rVV10, it missed over 50 measured formation enthalpies by 0.07 to 0.08 eV per atom and 147 volumes by 2.2% on average. Its competing phases and elements may have used any of our builds. Put on one zero, their energies agreed within 0.13 meV per atom in nine of ten, but about one magnetic run in fifty ended in another state."}, "notes": ["A learned potential took the relaxation's first steps, and DFT finished it. No distortion of lower symmetry was looked for, except any that an order of spins or orbitals brings, so the crystal may be unstable against one.", "The values with spin–orbit coupling rest on a further run, with no atom moved and the spins started along c. All the others leave it out. With Pa to Cm we haven't tested the coupling's effect on the formation energy against measurement, and it can differ much between functionals and between programs.", "The hull is built from a list of measured and predicted phases of these elements, in the same method. Most of those were relaxed by a learned potential and then loosely by DFT, which in a few left the potential's cell as it was.", "In our tests the cohesive energies of 22 transition metals missed by 0.4 eV per atom on average, and a compound carries its elements' errors in proportion.", "In our tests the cohesive energies of Th to Cm missed by up to 1 eV per atom.", "A label such as Ba1 counts that element's sites, in the structure's order.", "The formation energy is relative to bcc Ba, α-U, bcc V and orthorhombic S₈.", "Our list of phases has no other structure of this formula, so none was compared.", "A partly filled 5f shell has several states in r²SCAN, and a calculation can end in one that is up to 0.1 eV per atom above the lowest, with another gap and another ranking of the magnetic orders.", "The moments on uranium are the spins alone, without the orbital moment, which opposes the spin and is usually as large or larger. The real moments on uranium, and their order, may be quite different, or they may vanish.", "Uranium has no stable isotope, so this crystal is radioactive.", "Its gap is called direct or indirect in the zone of the magnetic cell, which is twice as large as the crystal's primitive cell and folds its bands. r²SCAN puts the filled 5f levels of uranium too high and the empty ones too low, so the real gap may be much wider than r²SCAN's.", "r²SCAN+rVV10 can choose the wrong magnetic order, or give one to a crystal that really has none."], "structure": {"cell": {"a": 7.104, "c": 8.753}, "sites": [["Ba", "1a", 0, 0, 0], ["Ba", "2d", "1/3", "2/3", 0.337], ["U", "2d", "1/3", "2/3", 0.8147], ["V", "1b", 0, 0, 0.5], ["S", "3e", 0.5, 0, 0], ["S", "6i", 0.1598, 0.8402, 0.6607]], "relaxed_in": "r²SCAN+rVV10", "before_relaxation": {"source": "a calculated one from the Alexandria database", "space_group": "P-3m1", "cell": {"a": 7.141, "c": 8.783}, "sites": [["Ba", "1a", 0, 0, 0], ["Ba", "2d", "1/3", "2/3", 0.3358], ["U", "2d", "1/3", "2/3", 0.8143], ["V", "1b", 0, 0, 0.5], ["S", "3e", 0.5, 0, 0], ["S", "6i", 0.1593, 0.8407, 0.6592]]}}, "values": {"formation_energy_eV_per_atom": -1.973, "energy_above_hull_meV_per_atom": 15, "cohesive_energy_eV_per_atom": 5.39, "band_gap_eV": 0.56, "gap_is_direct": false, "least_direct_gap_eV": 0.68, "density_g_per_cm3": 5.33, "volume_Å3_per_atom": 25.5, "magnetic_order": "antiferromagnetic", "kind_of_order_is_decided_in_this_method": true, "net_moment_μB_per_formula_unit": 0.0, "formation_energy_with_spin_orbit_eV_per_atom": -1.985, "band_gap_with_spin_orbit_eV": 0.47, "dimensions_of_bonding": 3, "is_polar": false, "nearest_neighbours_Å": {"V–S": 2.42, "U–S": 2.53, "Ba–S": 3.55}, "neighbours": {"Ba1": "12 S (6 at 3.55 and 6 at 3.56 Å) [BaS₁₂ cuboctahedron]", "Ba2": "12 S (9 at 3.55 and 3 at 3.59 Å) [BaS₁₂ cuboctahedron]", "U": "6 S (3 at 2.53 and 3 at 2.61 Å) [US₆ octahedron, angles 86 to 94°]", "V": "6 S at 2.42 Å [VS₆ octahedron]", "S1": "2 U at 2.61 Å (180° apart) and 4 Ba (2 at 3.55 and 2 at 3.59 Å)", "S2": "1 V at 2.42 Å, 1 U at 2.53 Å and 4 Ba (3 at 3.55 and 1 at 3.56 Å)"}, "lowest_mixture_of_other_formulas": [{"formula": "Ba4UV2S9", "space_group": "P321", "share_of_atoms": 0.467, "formation_energy_eV_per_atom": -2.03, "structure_is_by_analogy": true}, {"formula": "BaU2S5", "space_group": "P2_1/c", "share_of_atoms": 0.367, "formation_energy_eV_per_atom": -2.038, "structure_is_from": "the Materials Project"}, {"formula": "Ba2US6", "space_group": "P4_2/nmc", "share_of_atoms": 0.113, "formation_energy_eV_per_atom": -1.781, "structure_is_from": "the Materials Project"}, {"formula": "Ba3V2S8", "space_group": "R-3m", "share_of_atoms": 0.054, "formation_energy_eV_per_atom": -1.718, "structure_is_from": "OQMD"}], "energy_above_that_mixture_meV_per_atom": 15}, "notes_on_the_results": {"notes": ["Through its 12 S, Ba1 shares faces with 6 Ba, 6 U and 2 V, and corners with 12 Ba. Through its 12 S, Ba2 shares faces with 6 Ba, 5 U and 3 V, and corners with 12 Ba. Through its 6 S, U shares faces with 8 Ba, and corners with 3 U (U–S–U 180°) and 3 V. Through its 6 S, V shares faces with 8 Ba, and corners with 6 U.", "Spin–orbit coupling changes the gap by at most a third, and on average narrows the direct gaps by under a third of the least one, so the bands are taken not to be inverted by it."]}, "run_times": {"relaxation_and_ground_state": ["The learned potential PET-OMat, first guess at the structure, which DFT may not use (15 atoms): 10 s on 4 vCPUs (AMD EPYC).", "r²SCAN+rVV10 single point, 2 runs (15 atoms): 14 s (100 k-points, light settings) and 26 s (36 k-points, spin-polarised) on 4 vCPUs.", "r²SCAN+rVV10 single point, 14 runs (spin-polarised): from 8 s (15 atoms, 144 k-points, light settings) to 38 s (30 atoms, 72 k-points) on 16 vCPUs, summing to 4.1 min.", "r²SCAN+rVV10 relaxation, 9 runs (spin-polarised): from 49 s (15 atoms, 288 k-points, 2 steps) to 5.4 min (30 atoms, 36 k-points, 4 steps) on 16 vCPUs, summing to 24 min.", "r²SCAN+rVV10 relaxation (30 atoms, 24 k-points, spin-polarised, 12 steps): 16 min on 32 vCPUs (Intel Xeon).", "r²SCAN+rVV10 single point, 5 runs (spin-polarised): from 15 s (15 atoms, 100 k-points, light settings) to 5.0 min (30 atoms, 60 k-points) on 16 vCPUs, summing to 13 min.", "r²SCAN+rVV10 single point with band energies, 4 runs (30 atoms, spin-polarised): from 21 s (36 k-points, bands at 11 k-points) to 75 s (72 k-points, bands at 32 k-points) on 16 vCPUs, summing to 3.3 min.", "r²SCAN+rVV10+SOC single point with band energies, 2 runs (30 atoms, 36 k-points): 54 s (bands at 11 k-points) and 63 s (with a search for the band edges over many further k-points) on 16 vCPUs (AMD EPYC).", "Together these used 21 vCPU-hours."]}}